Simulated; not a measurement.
{"formula": "Nb2O5", "space_group": "C2/c", "property": "point defect", "of": {"defect": "Si on Nb's site"}, "method": {"name": "DD-RSH-CAM supercell at one k-point, with the atoms relaxed from where r²SCAN left them after a search in PBEsol, and corrected for its size, with r²SCAN's changes of energy in a larger supercell of 168 atoms", "program": "VASP 6.6.1, with our DFT code for the band gap and the permittivities, and pydefect 0.10.1 for the correction", "known_error": "Four deep acceptors' levels were 0.4 to 1.2 eV deeper than measured; those tests had no larger supercell and no relaxation in the hybrid. This method failed a later check on impurities of many sorts, though it would have passed without the cases in Ge. It missed 6 of 24 measured levels, and we allowed at most a fifth. With each missed one put at a band edge, it was off by 19% of the gap on average, and a guess of mid-gap by 28%. That leaves out 82 more, which it hadn't settled or hadn't been run for. Of the 17 in hosts other than Ge it missed 3, and was off by 14%, against that guess's 25%."}, "notes": ["Charges from +3 to −1 were calculated, in a supercell of 70 atoms whose images lie 9.7 Å apart. There, at one mean-value k-point, away from Γ, VASP relaxed 57 defect structures with PBEsol, and then, with r²SCAN, the best at each charge that the defect held. A relaxation stops, often at its first step in the second functional, once it is predicted to gain under 4 meV more in the first or 8 meV in the second, and that gain is counted. One that runs out of steps may have up to 50 meV left. The size correction (after Kumagai and Oba) uses a static permittivity of 17 to 58 by axis.", "Each charge's spin was chosen at a k-point that splits degenerate levels, and in PBEsol unless another came close there, so a higher one may be the true one. Only the nearest neighbours are listed, so longer bonds may be left out.", "The remaining notes are on the crystal's structure and ground state.", "In a wide-gap oxide of Ti, V, Nb, Ta, Mo or W, the gap in r²SCAN is typically 0 to 15% below the measured edge of absorption, by our tests."], "values": {"host_band_gap_eV": 4.9, "stable_charges": [3, -1], "transition_levels": [{"charges": "+3/-1", "above_valence_band_eV": 2.47, "below_conduction_band_eV": 2.43}]}, "structure": {"cell": {"a": 12.795, "b": 4.893, "c": 5.579, "beta": 104.56}, "sites": [["Nb", "8f", 0.1403, 0.2423, 0.251], ["O", "4e", 0, 0.1058, 0.25], ["O", "8f", 0.1099, 0.4453, 0.9733], ["O", "8f", 0.2055, 0.07, 0.6281]], "relaxed_in": "r²SCAN", "starting_structure": "a measured one from the Crystallography Open Database"}, "ground_state": {"method": "r²SCAN", "program": "our DFT code", "energy_above_hull_meV_per_atom": 0, "magnetic_order": "none"}, "notes_on_the_results": {"notes": ["VASP then relaxed the perfect cell and five of the defect's structures in DD-RSH-CAM, on the same lattice. The perfect cell's atoms moved by up to 0.09 Å, which gained 0.52 eV, and the defect's structures were given the same moves beforehand. The valence-band top is the perfect cell's highest level, moved by r²SCAN's step from its k-point to the true top. The gap of 4.90 eV is DD-RSH-CAM's by our DFT code on r²SCAN's structure, plus the 0.04 eV by which relaxing widened it at the cell's k-point. DD-RSH-CAM's share of exact exchange falls from 100% at short range to 18% at long range, which is the inverse of the crystal's electronic permittivity, and is half way between at 0.3 Å. Where a band edge is made of d levels whose shell isn't full, DD-RSH-CAM's gap can be far too wide: by 1 to 3 eV in the monoxides from MnO to NiO (Liu et al., 2020, J. Phys.: Condens. Matter 32, 015502). In our tests it is 0.7 eV too wide in TiO₂, whose shell is empty, and in LiCoO₂, whose cobalt has no moment, it is 6.5 eV where HSE06 gives 4.2.", "With r²SCAN, VASP also relaxed the states that are stable or nearly so in a larger supercell, of 168 atoms whose images lie 12.8 Å apart, and corrected them likewise. That changed their energies by +0.39 eV at +3, +0.13 eV at +2, −0.01 eV at +1, −0.12 eV at 0 and +0.03 eV at −1. DD-RSH-CAM wasn't run in that cell, and its energies at those charges are given the same changes.", "As the Fermi level rises through the gap, the defect's charge goes from +3 to −1. (+3/−1) lies 2.47 eV above the valence-band top and 2.43 eV below the conduction-band bottom. It takes more than one electron at once (negative U), and there the charge +2 lies 0.98 eV higher, +1 lies 0.72 eV higher and 0 lies 0.24 eV higher.", "Counting from the valence-band top, the study from r²SCAN's energies, in HSE06's gap of 4.1 eV, has (+3/−1) at 1.53 eV. That puts (+3/−1) 2.53 eV below HSE06's conduction-band bottom.", "At a charge of −1, it has 6 O at 1.72 to 1.89 Å, where Nb had 5 O at 1.78 to 2.12 Å. At a charge of +3, with two unpaired electrons and 95% of the atoms' spin on two O, it has 4 O at 1.62 to 1.65 Å, where Nb had 5 O at 1.78 to 2.12 Å (of which 3 O are now 2.68 to 3.46 Å away), and lies 1.6 Å off the site, and one O atom has moved 1.7 Å off its site, and two O have formed a bond of 1.20 Å.", "At a charge of +1 it can rearrange, but the best such structure that was found misses being stable by 0.72 eV where it comes nearest: it has 6 O at 1.69 to 1.91 Å, where Nb had 5 O at 1.78 to 2.12 Å, and lies 0.5 Å off the site, and one O atom has moved 0.9 Å towards the defect's site, and two O have formed a bond of 1.51 Å.", "The defect's own relaxation in DD-RSH-CAM gained 0.24 eV at +3, 0.10 eV at +2, 0.07 eV at +1, 0.44 eV at 0 and 0.04 eV at −1.", "The following capture's numbers are only for information, and aren't settled, since one of its two states isn't counted as stable. At a charge of 0 the defect can capture an electron from the conduction-band bottom, which frees 2.67 eV. The atoms then move, by 3.5 amu^½ Å in mass-weighted distance, and give 1.59 eV to phonons, so the emission peaks at 1.08 eV. Of that relaxation, 0.34 eV is the correction for the cell's size, mostly for the ions' polarisation beyond it. The motion and its forces are only those within the cell. By the forces that set off that motion, the phonons' mean energy is 58 meV, and so the Huang–Rhys factor is 27. That makes the band 0.72 eV wide at half its height in the cold, and 0.80 eV at 300 K. The two states' parabolas cross 0.18 eV up, which is the classical barrier to capture without light. Any error in DD-RSH-CAM's gap passes into these energies. This capture is at the level (0/−1), 2.23 eV above the valence-band top and 2.67 eV below the conduction-band bottom. That isn't among the levels above, since the state at a charge of 0 misses being stable by 0.24 eV where it comes nearest. In that state, with one unpaired electron and 82% of the atoms' spin on one O, it has 6 O at 1.71 to 1.91 Å, where Nb had 5 O at 1.78 to 2.12 Å, and lies 0.3 Å off the site.", "The functionals r²SCAN, HSE06 and DD-RSH-CAM agree that this defect can turn positive (a donor level) or negative (an acceptor level), and that it is stable at a charge of +3 and −1. A level counts here however deep it is, and needn't dope the crystal. The one level that can be compared is (+3/−1): r²SCAN, HSE06 and DD-RSH-CAM put it 38%, 41% and 50% of the way up their gaps, and differ by 12% of the gap. These results aren't independent: each hybrid starts from r²SCAN's structures and spins and tries no other charge, and r²SCAN takes HSE06's band edges."]}, "run_times": {"this_property": ["Our DFT code, r²SCAN DFPT permittivity and Born charges with their ground state (14 atoms, 60 k-points, further k-points of its own for the field's response): 11 s on 16 vCPUs (AMD EPYC).", "Our DFT code, RPA@r²SCAN dielectric matrix at one q-point with its ground state (14 atoms, 6 k-points, 705 empty bands, 150 eV screening cutoff): 11 s on 16 vCPUs (AMD EPYC).", "Our DFT code, DD-RSH-CAM single point (14 atoms, 36 k-points): 30 s on 16 vCPUs (AMD EPYC).", "Our DFT code, DD-RSH-CAM's screened stand-in single point with band energies (14 atoms, 36 k-points, bands at 7 k-points): 64 s on 16 vCPUs (AMD EPYC).", "Our DFT code, r²SCAN single point (14 atoms, 60 k-points): 4 s on 4 vCPUs (AMD EPYC).", "Our DFT code, HSE06 single point with band energies (14 atoms, 36 k-points, bands at 7 k-points): 54 s on 16 vCPUs (AMD EPYC).", "Our DFT code, r²SCAN single point with band energies (14 atoms, 120 k-points, bands at 4 k-points): 5 s on 4 vCPUs (AMD EPYC).", "Our DFT code, r²SCAN DFPT Γ-point phonons, permittivity and Born charges with their ground state (14 atoms, 60 k-points, further k-points of its own for the field's response): 16 s on 16 vCPUs (AMD EPYC).", "pydefect, finite-size charge corrections, 67 runs: 1 to 5 s each on 4 vCPUs (AMD EPYC), summing to 2.8 min.", "Its runs, timed or not, include those on the perfect crystal, and the semilocal search for the defect's structures."]}}